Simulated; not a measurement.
{"formula": "Li2TiV2O6", "space_group": "P-1", "property": "magnetic ordering temperature, exchange couplings and magnons", "method": {"name": "r²SCAN linear response, with a classical Monte Carlo", "program": "The DFT code and UppASD 6.0.2"}, "notes": ["The spins are turned slightly, with all the electrons free to relax, and the energy is mapped on E = −Σ J e·e over pairs of unit vectors, so a positive J favours parallel spins.", "The magnons are from linear spin-wave theory without anisotropy.", "The response leaves out the U with which the crystal was relaxed.", "The Curie–Weiss temperature is much rougher than an ordering temperature, and can have the wrong sign where couplings compete.", "A coupling's neighbours are the number of such pairs that an atom of its first site has, on average.", "With the same couplings, quantum spins S would have mean-field and Curie–Weiss temperatures (S + 1)/S times as large as these classical ones.", "The remaining notes are on the crystal's structure and ground state.", "The crystal's structure is within 0.1 Å of space group C2/m.", "In our tests on oxides, the gap in r²SCAN with a U missed measured ones by 0.5 eV on average, and was about as often too wide as too narrow.", "r²SCAN+U can choose the wrong magnetic order, or give one to a crystal that really has none.", "With a U, an order of the d orbitals can distort a crystal far more than it really does."], "caution": "Some of these results are doubtful; see the notes after them.", "values": {"neel_temperature_K": 113, "mean_field_temperature_K": 307, "curie_weiss_temperature_K": -99, "model_keeps_the_order": true, "magnon_bandwidth_meV": 113, "fastest_magnon_speed_km_per_s": 27, "slowest_magnon_speed_km_per_s": 2.6, "mean_spins_with_what_they_induce_μB": {"V": 1.88}, "chief_couplings": [{"pair": "V–V", "distance_Å": 2.9, "neighbours": 1, "spins": "parallel", "J_meV": 24.9}, {"pair": "V–V", "distance_Å": 2.95, "neighbours": 2, "spins": "opposed", "J_meV": -24.6}, {"pair": "V–V", "distance_Å": 2.95, "neighbours": 1, "spins": "opposed", "J_meV": -0.7}, {"pair": "V–V", "distance_Å": 5.05, "neighbours": 1, "spins": "opposed", "J_meV": 1.5}, {"pair": "V–V", "distance_Å": 5.91, "neighbours": 2, "spins": "parallel", "J_meV": 0.8}, {"pair": "V–V", "distance_Å": 5.94, "neighbours": 1, "spins": "opposed", "J_meV": -2.2}, {"pair": "V–V", "distance_Å": 5.94, "neighbours": 1, "spins": "opposed", "J_meV": -1.5}, {"pair": "V–V", "distance_Å": 8.82, "neighbours": 2, "spins": "opposed", "J_meV": -0.13}, {"pair": "V–V", "distance_Å": 8.82, "neighbours": 1, "spins": "opposed", "J_meV": 0.0}]}, "structure": {"cell": {"a": 2.955, "b": 5.967, "c": 6.512, "alpha": 102.8, "beta": 103.03, "gamma": 90.49}, "sites": [["Li", "2i", 0.3358, 0.1748, 0.6664], ["Ti", "1a", 0, 0, 0], ["V", "2i", 0.3315, 0.6494, 0.6762], ["O", "2i", 0.1642, 0.1024, 0.3161], ["O", "2i", 0.1766, 0.5852, 0.3566], ["O", "2i", 0.4976, 0.7833, 0.999]], "relaxed_in": "r²SCAN+U (U = 1.4 eV on Ti and 1 eV on V)", "starting_structure": "a calculated one from the Materials Project"}, "ground_state": {"method": "r²SCAN+U", "program": "dft", "energy_above_hull_meV_per_atom": 43, "magnetic_order": "antiferromagnetic"}, "notes_on_the_results": {"notes": ["In this calculation it is an insulator.", "All of one atom's couplings add up to: V +79.4 meV. In such a sum each counts as positive where it favours this order. The model fades them out between 7 and 14 Å, and each sum is of the faded ones, though the chief couplings are given whole. In the model, parallel spins lie 53 meV per spin above this order, with the structure held.", "In the model this order is stable against every small turn, so no spiral, canting or other order lies lower.", "In one direction its order has next to no stiffness, since its layers or chains are hardly coupled or since couplings cancel, and a lone layer or chain of such spins never quite orders. So the Monte Carlo's figure is only an estimate: the temperature at which the order spreads across the finite sample that was simulated, or across one of its layers. Whether and where the real crystal orders would depend on its anisotropy and on quantum fluctuations, which are left out.", "The response is on a k-mesh of 150 points, with a smearing of 0.05 eV.", "The remaining notes are on the crystal's structure and ground state.", "The crystal's relaxation began in space group C2/m with 11 atoms in the primitive cell, and didn't keep that symmetry.", "Learned potentials relaxed some other structures of this formula and put them higher, and DFT didn't calculate them, so one may still be lower."]}, "run_times": {"this_property": ["r²SCAN single point (22 atoms, 80 k-points, spin-polarised, light settings): 9 s on 16 vCPUs (AMD EPYC).", "r²SCAN single point with exchange couplings (22 atoms, 150 k-points, spin-polarised): 8.0 min on 16 vCPUs (Intel Xeon).", "UppASD, classical Heisenberg Monte Carlo temperature scan with the model's ground state and spin waves (4 spins and 410 couplings per cell, supercells of some thousands of spins): 3.6 min on 2 vCPUs (AMD EPYC).", "Together these used 2.3 vCPU-hours."]}}